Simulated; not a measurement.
{"material": "amorphous SiO₂/largely crystalline HfO₂ with an oxide layer of 50% Ac and 50% Hg", "family": "dipole layers between amorphous silica and largely crystalline hafnia", "design": {"dopant": "Hg", "codopant": "Ac", "share": 50}, "added_cations_1e14_per_cm2": {"Ac": 3.63, "Hg": 3.63}, "method": "Learned potentials made this structure. NEP89 quenched the two films, and PET-MAD relaxed them, and then, with every mass set to 25 u, melted the middle of the stack at 5000 K, held it at 3200 K for 4.5 ps, cooled it to 1400 K in 9 ps and then to 100 K, and relaxed it. r²SCAN at 500 eV (PAW, Γ point, dipole correction) then relaxed it for up to 12 steps, towards 0.12 eV/Å. Atoms tagged 0 stayed where the potentials put them, and those tagged 2 moved as one body. The undoped stacks' and crystalline oxides' values were calculated beforehand in the DFT code, with the same PAW files. A threshold shift is the vacuum step of a blank, which is the same stack with a layer of HfO₂, less this stack's.", "check_against_measurements": "This method missed its check: for six elements, differences between mean shifts were 0.32 V off, where 0.25 was allowed and predicting no change gives 0.44. That supports a large change's direction, and not its size. The other quantities are unchecked. No measured shift was compared for Ac. No measured shift was compared for Hg.", "limits": "There is no silicon channel, gate metal or fixed charge, and the layer was put at the interface by hand. The potentials have no explicit long-range electrostatics. PET-MAD's energies favour large dipoles more than r²SCAN's do, so it probably exaggerates differences between layers. The slab's free faces can set its gap. The melt's height is fixed by an assumed volume for each oxide, which the added thickness mostly repeats.", "note": "This is one small glass. Its step scatters from glass to glass by 0.6 to 1.2 V, depending on the layer, so only the mean of many is a prediction. A state's shares are as the DFT code divides it among the atoms, and another division would give other shares.", "zero_of_the_shifts": "The blank only adds HfO₂ to HfO₂, which should shift nothing, yet its vacuum step lies 0.26 ± 0.05 V from that of the stack with no layer, for an unknown cause. So the zero of these shifts is unsure by about that much, and those from the blank were mostly more negative than the measured ones.", "left_out_of_the_mean_because": "the gap was under 0.2 eV", "r2SCAN": {"vacuum_step_hafnia_less_silica_eV": -1.162, "slab_gap_eV": 0.023, "highest_filled_state_shares": {"O": 0.95, "Si": 0.0, "Hf": 0.03, "Ac": 0.0, "Hg": 0.01}, "lowest_empty_state_shares": {"O": 0.64, "Si": 0.01, "Hf": 0.01, "Ac": 0.01, "Hg": 0.33}, "threshold_shift_V": -0.483, "largest_force_left_eV_per_angstrom": 0.097, "dopants": {"Ac": {"effective_coordination_number": 5.78, "oxygen_bond_angstrom": 2.561, "share_of_its_oxygens_on_Si": 0.33, "share_of_its_oxygens_on_Hf": 0.71}, "Hg": {"effective_coordination_number": 2.05, "oxygen_bond_angstrom": 2.067, "share_of_its_oxygens_on_Si": 0.5, "share_of_its_oxygens_on_Hf": 0.5}}, "Si_O_Si_bridges": 42, "oxygens_on_one_Si": 12, "O_O_bonds": 0}, "structure_from_the_learned_potentials": {"cell_angstrom": [10.5, 10.5, 29.0], "elements": "O O O O O O Si Si Si O O O Si O Si Si Si Si O O O O O Si O O O Si O O Si O O O Si O O O Si O O Si O O O O O Si Si O Si O O O O O Si O O Si O Si O Si Si Si O O Si O O O O Hf Hf O Hf Hf O O Hf O O O Hf O O O O O O O Hf O Hf O O O O O Hf Hf O O O Hf Hf Hf O Hf O Hf O O O Hf O Hf O O O O O Hf O O O O O Hf O O Hf O Hf O O O Hf O O Hf Hf O O O Ac Hg O O Hg O Hg O O O Ac Ac Ac Hg O O", "tags": "110011000000110100011000011101011011011011000001000010111000010101010111122221121222212121222121212221222112111121121212212111122212111111112212111111111111111111", "positions_angstrom": [[10.183, 5.328, 12.571], [3.057, 5.732, 10.41], [2.245, 6.961, 5.833], [9.739, 0.756, 5.046], [0.71, 1.55, 11.126], [5.14, 10.013, 12.115], [4.377, 3.445, 6.614], [8.325, 4.834, 6.394], [2.793, 5.748, 6.761], [3.972, 4.904, 5.982], [1.731, 2.239, 8.684], [9.006, 8.667, 5.374], [4.036, 9.519, 10.952], [0.169, 9.914, 12.348], [6.05, 4.673, 8.622], [6.712, 0.006, 11.65], [5.438, 9.182, 6.45], [8.047, 7.608, 6.171], [8.058, 1.578, 6.817], [2.956, 2.817, 11.135], [4.255, 8.064, 10.296], [2.16, 9.079, 7.583], [0.265, 2.458, 6.623], [9.608, 6.411, 8.405], [4.755, 3.789, 8.174], [6.812, 3.721, 9.678], [10.302, 4.157, 15.042], [1.071, 9.096, 11.284], [3.973, 8.956, 5.775], [8.619, 3.711, 11.374], [6.451, 1.424, 6.695], [6.808, 1.633, 11.527], [9.914, 4.363, 17.644], [10.213, 9.863, 7.253], [9.843, 4.748, 11.065], [0.632, 4.014, 10.423], [1.187, 9.284, 5.176], [5.579, 6.051, 9.322], [0.558, 1.015, 12.668], [9.506, 5.06, 7.507], [9.438, 5.932, 9.97], [0.522, 3.965, 16.497], [5.422, 9.258, 8.094], [1.712, 4.614, 7.233], [3.032, 2.526, 6.5], [6.487, 8.022, 6.044], [5.645, 2.652, 5.982], [4.046, 6.61, 9.538], [9.346, 2.083, 5.957], [3.34, 6.514, 8.074], [2.411, 8.58, 6.048], [6.914, 4.845, 7.241], [2.583, 9.694, 11.56], [8.411, 7.38, 7.78], [0.624, 9.37, 9.755], [6.818, 10.012, 10.107], [1.584, 2.66, 10.314], [0.404, 7.352, 8.177], [8.251, 6.157, 5.458], [1.647, 2.975, 7.255], [6.047, 0.08, 5.891], [9.61, 5.362, 14.116], [5.942, 1.275, 8.228], [7.074, 3.239, 11.205], [10.173, 9.781, 5.632], [5.654, 10.474, 9.075], [8.738, 3.546, 5.473], [5.38, 4.57, 20.304], [0.667, 8.96, 8.197], [5.971, 3.82, 12.225], [8.058, 4.981, 14.206], [4.266, 0.197, 9.867], [1.838, 4.904, 16.638], [1.981, 4.538, 22.422], [8.978, 4.532, 22.428], [0.229, 0.397, 22.13], [0.234, 7.122, 23.523], [9.054, 5.96, 18.665], [1.684, 8.006, 15.762], [7.232, 5.647, 22.143], [7.12, 0.349, 19.73], [7.232, 0.398, 22.137], [5.483, 5.978, 23.954], [0.213, 3.118, 21.939], [3.73, 1.869, 23.523], [8.93, 4.437, 20.254], [1.979, 0.729, 23.94], [3.368, 6.638, 19.271], [5.478, 3.166, 23.907], [2.08, 3.94, 20.251], [1.989, 8.422, 23.886], [3.748, 8.371, 21.934], [0.225, 1.87, 23.522], [3.545, 2.03, 15.665], [3.739, 7.124, 23.522], [5.594, 3.969, 15.34], [8.985, 8.419, 23.9], [10.418, 9.944, 15.237], [1.985, 5.982, 23.946], [1.972, 3.168, 23.889], [5.484, 9.783, 22.418], [0.011, 8.697, 19.688], [8.981, 0.724, 23.948], [3.733, 0.398, 22.128], [5.489, 8.42, 23.898], [7.151, 3.505, 19.843], [5.097, 5.733, 18.545], [5.484, 4.533, 22.43], [5.754, 1.939, 19.862], [3.821, 8.598, 19.688], [2.536, 1.51, 19.008], [6.65, 8.669, 16.988], [5.475, 0.723, 23.945], [7.103, 4.887, 18.294], [5.679, 7.659, 18.535], [7.228, 1.87, 23.53], [5.414, 9.755, 20.298], [8.98, 9.783, 22.42], [9.281, 7.209, 20.087], [8.987, 5.976, 23.952], [3.738, 3.119, 21.941], [8.103, 8.947, 15.54], [3.736, 5.646, 22.138], [9.922, 8.294, 16.326], [3.126, 4.251, 14.052], [9.76, 1.55, 13.435], [9.965, 6.757, 14.85], [8.971, 3.167, 23.905], [7.226, 3.116, 21.944], [1.982, 9.787, 22.414], [6.98, 10.3, 17.91], [0.23, 5.644, 22.137], [3.732, 2.841, 19.762], [8.268, 1.99, 19.159], [2.397, 6.944, 17.346], [4.256, 3.81, 18.063], [1.942, 9.309, 20.282], [3.035, 8.835, 17.877], [8.681, 0.06, 14.312], [4.159, 6.067, 16.748], [0.228, 8.369, 21.937], [7.236, 7.123, 23.529], [3.775, 3.974, 16.013], [7.238, 8.368, 21.939], [7.494, 1.303, 15.135], [0.768, 2.415, 16.851], [2.01, 0.328, 16.432], [6.031, 5.709, 13.133], [5.175, 9.181, 15.773], [10.481, 9.587, 17.883], [3.013, 5.178, 12.291], [0.419, 7.016, 18.073], [5.466, 7.914, 14.202], [8.996, 9.984, 20.285], [7.681, 9.856, 12.699], [1.899, 1.114, 13.562], [7.685, 3.379, 15.949], [4.022, 2.095, 13.183], [0.312, 2.451, 19.48], [1.446, 7.708, 13.758], [1.137, 7.553, 11.751], [8.298, 7.299, 17.368]]}, "structure_after_r2SCAN": {"cell_angstrom": [10.5, 10.5, 29.0], "elements": "O O O O O O Si Si Si O O O Si O Si Si Si Si O O O O O Si O O O Si O O Si O O O Si O O O Si O O Si O O O O O Si Si O Si O O O O O Si O O Si O Si O Si Si Si O O Si O O O O Hf Hf O Hf Hf O O Hf O O O Hf O O O O O O O Hf O Hf O O O O O Hf Hf O O O Hf Hf Hf O Hf O Hf O O O Hf O Hf O O O O O Hf O O O O O Hf O O Hf O Hf O O O Hf O O Hf Hf O O O Ac Hg O O Hg O Hg O O O Ac Ac Ac Hg O O", "tags": "110011000000110100011000011101011011011011000001000010111000010101010111122221121222212121222121212221222112111121121212212111122212111111112212111111111111111111", "positions_angstrom": [[10.066, 5.444, 12.533], [3.051, 5.754, 10.364], [2.245, 6.961, 5.833], [9.739, 0.756, 5.046], [0.754, 1.508, 11.078], [5.109, 10.016, 12.093], [4.377, 3.445, 6.614], [8.325, 4.834, 6.394], [2.793, 5.748, 6.761], [3.972, 4.904, 5.982], [1.731, 2.239, 8.684], [9.006, 8.667, 5.374], [4.002, 9.535, 10.925], [0.154, 9.921, 12.336], [6.05, 4.673, 8.622], [6.669, 0.042, 11.618], [5.438, 9.182, 6.45], [8.047, 7.608, 6.171], [8.058, 1.578, 6.817], [2.891, 2.925, 11.144], [4.252, 8.074, 10.294], [2.16, 9.079, 7.583], [0.265, 2.458, 6.623], [9.608, 6.411, 8.405], [4.755, 3.789, 8.174], [6.81, 3.711, 9.662], [10.099, 4.337, 14.974], [1.054, 9.106, 11.268], [3.973, 8.956, 5.775], [8.532, 3.762, 11.43], [6.451, 1.424, 6.695], [6.744, 1.667, 11.53], [9.692, 4.644, 17.534], [10.213, 9.863, 7.253], [9.758, 4.778, 11.064], [0.535, 4.001, 10.437], [1.187, 9.284, 5.176], [5.586, 6.056, 9.324], [0.537, 1.023, 12.628], [9.506, 5.06, 7.507], [9.383, 5.947, 9.959], [0.324, 4.21, 16.433], [5.422, 9.258, 8.094], [1.712, 4.614, 7.233], [3.032, 2.526, 6.5], [6.487, 8.022, 6.044], [5.645, 2.652, 5.982], [4.063, 6.631, 9.514], [9.346, 2.083, 5.957], [3.34, 6.514, 8.074], [2.411, 8.58, 6.048], [6.914, 4.845, 7.241], [2.562, 9.711, 11.546], [8.411, 7.38, 7.78], [0.609, 9.387, 9.745], [6.796, 10.037, 10.094], [1.537, 2.69, 10.292], [0.404, 7.352, 8.177], [8.251, 6.157, 5.458], [1.647, 2.975, 7.255], [6.047, 0.08, 5.891], [9.451, 5.55, 14.046], [5.942, 1.275, 8.228], [7.006, 3.272, 11.204], [10.173, 9.781, 5.632], [5.632, 10.482, 9.059], [8.738, 3.546, 5.473], [5.166, 4.893, 20.188], [0.667, 8.96, 8.197], [5.84, 3.859, 12.157], [7.891, 5.164, 14.162], [4.239, 0.21, 9.844], [1.641, 5.153, 16.527], [1.758, 4.876, 22.292], [8.755, 4.87, 22.298], [0.006, 0.734, 22.0], [0.011, 7.459, 23.393], [8.854, 6.245, 18.595], [1.443, 8.213, 15.702], [7.009, 5.985, 22.013], [6.883, 0.663, 19.575], [7.009, 0.736, 22.007], [5.26, 6.316, 23.824], [-0.01, 3.456, 21.809], [3.507, 2.206, 23.393], [8.711, 4.72, 20.135], [1.756, 1.066, 23.81], [3.168, 6.931, 19.181], [5.255, 3.504, 23.778], [1.865, 4.263, 20.121], [1.766, 8.759, 23.756], [3.525, 8.708, 21.805], [0.002, 2.208, 23.392], [3.5, 2.273, 15.66], [3.516, 7.461, 23.393], [5.432, 4.34, 15.246], [8.762, 8.757, 23.77], [10.23, 10.189, 15.172], [1.762, 6.32, 23.816], [1.75, 3.506, 23.759], [5.262, 10.121, 22.289], [-0.224, 8.984, 19.582], [8.758, 1.061, 23.818], [3.511, 0.736, 21.998], [5.266, 8.758, 23.768], [6.912, 3.816, 19.724], [4.89, 6.022, 18.439], [5.261, 4.87, 22.301], [5.526, 2.255, 19.779], [3.604, 8.897, 19.581], [2.323, 1.788, 18.958], [6.477, 8.88, 16.883], [5.253, 1.061, 23.816], [6.889, 5.206, 18.182], [5.483, 7.94, 18.427], [7.005, 2.207, 23.4], [5.201, 10.073, 20.162], [8.757, 10.12, 22.291], [9.002, 7.54, 19.988], [8.764, 6.314, 23.822], [3.515, 3.457, 21.812], [7.916, 9.186, 15.426], [3.513, 5.983, 22.008], [9.729, 8.519, 16.216], [2.944, 4.351, 13.988], [9.705, 1.64, 13.264], [9.774, 6.96, 14.749], [8.749, 3.504, 23.776], [7.003, 3.454, 21.815], [1.76, 10.125, 22.285], [6.718, 10.543, 17.773], [0.008, 5.982, 22.007], [3.514, 3.128, 19.665], [7.955, 2.34, 18.854], [2.182, 7.194, 17.297], [4.07, 4.085, 17.964], [1.721, 9.595, 20.162], [2.84, 9.098, 17.758], [8.541, 0.29, 14.218], [3.929, 6.328, 16.65], [0.005, 8.707, 21.807], [7.014, 7.461, 23.4], [3.56, 4.232, 15.941], [7.015, 8.706, 21.81], [7.298, 1.572, 14.923], [0.583, 2.672, 16.806], [1.82, 0.549, 16.36], [5.882, 5.635, 13.319], [5.0, 9.302, 15.576], [10.277, 9.816, 17.761], [2.956, 5.211, 12.219], [0.21, 7.257, 18.026], [5.418, 8.111, 13.98], [8.78, 10.353, 20.142], [7.637, 9.88, 12.658], [1.845, 1.134, 13.573], [7.531, 3.541, 16.047], [4.011, 2.135, 13.22], [0.042, 2.702, 19.406], [1.369, 7.775, 13.73], [1.144, 7.561, 11.723], [8.099, 7.564, 17.265]]}, "run_times": ["melt and quench of 2 cells with the learned potential PET-MAD, 64 runs (162 atoms): 2,187 to 12,971 s each on 4 vCPUs (AMD EPYC, Intel Xeon).", "r²SCAN relaxation, 117 runs (162 atoms): 395 to 4,771 s each on 16 vCPUs (AMD EPYC, Intel Xeon).", "HSE06 single point (162 atoms): 1,364 s on 16 vCPUs (AMD EPYC)."]}